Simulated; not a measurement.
{"formula": "YCu3(OH)6Cl3", "space_group": "P-3m1", "property": "infrared spectrum", "method": {"name": "r²SCAN, from the harmonic vibrations at Γ and the Born charges, with those charges from Berry phases, and with the electronic permittivity in HSE06", "program": "dft", "known_error": "In our tests of r²SCAN on 200 measured infrared and Raman lines of 41 crystals, half of the frequencies were within 1.6% and nine in ten within 7%, soft ones worst, but no intensity was compared with a measurement; none of those tests was on a magnet."}, "notes": ["In our tests HSE06's electronic permittivity was 5% below the measured one in MnO, and 7 to 25% below PBEsol+U's in four oxides.", "By symmetry, the optical modes are 5A1g + 7Eg, seen in Raman spectra alone; 8A2u + 11Eu, seen in infrared spectra alone; and 3A1u + 2A2g, seen in neither.", "Only a few kinds of bond are examined in naming a mode's motion, so it may also stretch others.", "The magnetic order has less symmetry than the atoms, and the modes are averaged over its domains, so any splitting that it causes is left out.", "The lines are at their harmonic, transverse frequencies. Stability away from Γ wasn't calculated. Intensities are areas, averaged over directions and for a mole of the formula as it's written. A relative one has the largest as 100, and is null where symmetry forbids the line. Brackets give the direction of the field that is absorbed. Only the main shares of the kinetic energy are given.", "Harmonic stretches of bonds to H lie several per cent above the real ones.", "The remaining notes are on the crystal's structure and ground state.", "r²SCAN can choose the wrong magnetic order, or give one to a crystal that really has none."], "caution": "The crystal's structure or ground state is in some doubt; see the notes after the results.", "structure": {"cell": {"a": 6.765, "c": 5.587}, "sites": [["Y", "1a", 0, 0, 0], ["Cu", "3e", 0.5, 0, 0], ["O", "6i", 0.1915, 0.8085, 0.1321], ["H", "6i", 0.2071, 0.7929, 0.3037], ["Cl", "1b", 0, 0, 0.5], ["Cl", "2d", "1/3", "2/3", 0.6286]], "relaxed_in": "r²SCAN", "starting_structure": "a calculated one from the Open Quantum Materials Database"}, "values": {"infrared_active_lines": 19, "strongest_line_cm-1": 3548, "its_intensity_km_per_mol": 5218, "total_intensity_km_per_mol": 11052, "highest_polar_longitudinal_frequency_cm-1": 3599, "lines": [{"frequency_cm-1": 67, "symmetry": "Eu (⊥ c)", "relative_intensity": 6, "raman_active": false, "kinetic_energy": "Cl 54%, Cu 44%"}, {"frequency_cm-1": 85, "symmetry": "A2u (∥ c)", "relative_intensity": 3, "raman_active": false, "kinetic_energy": "Y 75%"}, {"frequency_cm-1": 90, "symmetry": "Eu (⊥ c)", "relative_intensity": 1, "raman_active": false, "kinetic_energy": "Cu 55%, Cl 29%"}, {"frequency_cm-1": 102, "symmetry": "Eg", "relative_intensity": null, "raman_active": true, "kinetic_energy": "Cl 99%"}, {"frequency_cm-1": 115, "symmetry": "Eu (⊥ c)", "relative_intensity": 1, "raman_active": false, "kinetic_energy": "Cl 51%, Cu 25%, Y 20%"}, {"frequency_cm-1": 140, "symmetry": "A2u (∥ c)", "relative_intensity": 5, "raman_active": false, "kinetic_energy": "Cl 64%, Cu 36%"}, {"frequency_cm-1": 143, "symmetry": "A1g", "relative_intensity": null, "raman_active": true, "kinetic_energy": "Cl 96%"}, {"frequency_cm-1": 152, "symmetry": "Eu (⊥ c)", "relative_intensity": 1, "raman_active": false, "kinetic_energy": "Cl 39%, Cu 30%, Y 26%"}, {"frequency_cm-1": 172, "symmetry": "A1u", "relative_intensity": null, "raman_active": false, "kinetic_energy": "Cu 82%, O 18%"}, {"frequency_cm-1": 198, "symmetry": "A2u (∥ c)", "relative_intensity": 4, "raman_active": false, "kinetic_energy": "Cl 87%"}, {"frequency_cm-1": 231, "symmetry": "A2u (∥ c)", "relative_intensity": 0, "raman_active": false, "kinetic_energy": "Cu 78%"}, {"frequency_cm-1": 233, "symmetry": "Eu (⊥ c)", "relative_intensity": 2, "raman_active": false, "kinetic_energy": "Cu 46%, Y 25%, O 23%"}, {"frequency_cm-1": 310, "symmetry": "A2g", "relative_intensity": null, "raman_active": false, "kinetic_energy": "O 94%", "motion": "shifts OH groups"}, {"frequency_cm-1": 333, "symmetry": "Eg", "relative_intensity": null, "raman_active": true, "kinetic_energy": "O 95%", "motion": "shifts OH groups"}, {"frequency_cm-1": 336, "symmetry": "Eg", "relative_intensity": null, "raman_active": true, "kinetic_energy": "O 90%", "motion": "shifts OH groups"}, {"frequency_cm-1": 382, "symmetry": "Eu (⊥ c)", "relative_intensity": 8, "raman_active": false, "kinetic_energy": "O 72%", "motion": "shifts OH groups"}, {"frequency_cm-1": 382, "symmetry": "A2u (∥ c)", "relative_intensity": 0, "raman_active": false, "kinetic_energy": "O 83%", "motion": "shifts OH groups"}, {"frequency_cm-1": 383, "symmetry": "A1g", "relative_intensity": null, "raman_active": true, "kinetic_energy": "O 92%", "motion": "shifts OH groups"}, {"frequency_cm-1": 421, "symmetry": "Eu (⊥ c)", "relative_intensity": 0, "raman_active": false, "kinetic_energy": "O 63%, Cu 32%", "motion": "shifts OH groups"}, {"frequency_cm-1": 452, "symmetry": "A2u (∥ c)", "relative_intensity": 2, "raman_active": false, "kinetic_energy": "O 69%, Cu 23%", "motion": "shifts OH groups"}, {"frequency_cm-1": 467, "symmetry": "A1g", "relative_intensity": null, "raman_active": true, "kinetic_energy": "O 90%", "motion": "shifts OH groups"}, {"frequency_cm-1": 474, "symmetry": "Eu (⊥ c)", "relative_intensity": 16, "raman_active": false, "kinetic_energy": "O 78%, Cu 17%", "motion": "shifts OH groups"}, {"frequency_cm-1": 475, "symmetry": "Eg", "relative_intensity": null, "raman_active": true, "kinetic_energy": "O 95%", "motion": "shifts OH groups"}, {"frequency_cm-1": 493, "symmetry": "A1u", "relative_intensity": null, "raman_active": false, "kinetic_energy": "O 77%, Cu 18%", "motion": "shifts OH groups"}, {"frequency_cm-1": 688, "symmetry": "Eg", "relative_intensity": null, "raman_active": true, "kinetic_energy": "H 91%", "motion": "turns OH groups"}, {"frequency_cm-1": 691, "symmetry": "Eu (⊥ c)", "relative_intensity": 45, "raman_active": false, "kinetic_energy": "H 89%", "motion": "turns OH groups"}, {"frequency_cm-1": 815, "symmetry": "A2u (∥ c)", "relative_intensity": 0, "raman_active": false, "kinetic_energy": "H 88%", "motion": "turns OH groups"}, {"frequency_cm-1": 863, "symmetry": "A1g", "relative_intensity": null, "raman_active": true, "kinetic_energy": "H 91%", "motion": "turns OH groups"}, {"frequency_cm-1": 912, "symmetry": "A2g", "relative_intensity": null, "raman_active": false, "kinetic_energy": "H 94%", "motion": "turns OH groups"}, {"frequency_cm-1": 929, "symmetry": "A1u", "relative_intensity": null, "raman_active": false, "kinetic_energy": "H 95%", "motion": "turns OH groups"}, {"frequency_cm-1": 971, "symmetry": "Eg", "relative_intensity": null, "raman_active": true, "kinetic_energy": "H 96%", "motion": "turns OH groups"}, {"frequency_cm-1": 976, "symmetry": "Eu (⊥ c)", "relative_intensity": 5, "raman_active": false, "kinetic_energy": "H 93%", "motion": "turns OH groups"}, {"frequency_cm-1": 3529, "symmetry": "Eu (⊥ c)", "relative_intensity": 11, "raman_active": false, "kinetic_energy": "H 94%", "motion": "stretches O–H"}, {"frequency_cm-1": 3532, "symmetry": "Eg", "relative_intensity": null, "raman_active": true, "kinetic_energy": "H 94%", "motion": "stretches O–H"}, {"frequency_cm-1": 3548, "symmetry": "A2u (∥ c)", "relative_intensity": 100, "raman_active": false, "kinetic_energy": "H 94%", "motion": "stretches O–H"}, {"frequency_cm-1": 3557, "symmetry": "A1g", "relative_intensity": null, "raman_active": true, "kinetic_energy": "H 94%", "motion": "stretches O–H"}]}, "ground_state": {"method": "r²SCAN", "program": "dft", "energy_above_hull_meV_per_atom": 0, "magnetic_order": "antiferromagnetic"}, "notes_on_the_results": {"notes": ["The Born charges, as means over directions and each element's atoms, are 3.98 for Y, 1.94 for Cu, −1.50 for O, 0.54 for H and −1.35 for Cl. A line's dipole needn't follow from the mean Born charges, since their principal values run from 0.20 to 0.99 for H and from −2.27 to −0.84 for Cl.", "The remaining notes are on the crystal's structure and ground state.", "A non-collinear magnetic order, of which none was calculated, is likely to be lower.", "In its magnetic order, a distortion shifts atoms by up to 0.03 Å, which is averaged out in the structure that is given.", "Without a U, the gap in r²SCAN of a compound with moments on an open d shell can be several times too narrow."]}, "run_times": {"this_property": ["r²SCAN finite-difference Γ-point phonons with their ground state (38 atoms, 32 k-points, spin-polarised): 55 min on 16 vCPUs (Intel Xeon).", "r²SCAN single point with Berry-phase polarisation, 58 runs (38 atoms, 5×5×5 k-mesh, spin-polarised): 74 s to 5.2 min each on 16 vCPUs, summing to 2.1 h.", "HSE06 single point (38 atoms, 16 k-points, spin-polarised): 2.1 min on 16 vCPUs (Intel Xeon).", "HSE06 DFPT permittivity and Born charges with their ground state (38 atoms, 16 k-points, further k-points of its own for the field's response, spin-polarised): 27 min on 32 vCPUs (Intel Xeon).", "Together these used 63 vCPU-hours."]}}